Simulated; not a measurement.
{"formula": "ZrSnO3", "space_group": "R-3", "property": "infrared spectrum", "method": {"name": "r²SCAN+rVV10, from the harmonic vibrations at Γ and the Born charges, with the response to a field in r²SCAN", "program": "dft", "known_error": "In our tests of r²SCAN on 200 measured infrared and Raman lines of 41 crystals, half of the frequencies were within 1.6% and nine in ten within 7%, soft ones worst, but no intensity was compared with a measurement."}, "notes": ["By symmetry, the optical modes are 5Ag + 5Eg, seen in Raman spectra alone; and 4Au + 4Eu, seen in infrared spectra alone.", "Only a few kinds of bond are examined in naming a mode's motion, so it may also stretch others.", "The lines are at their harmonic, transverse frequencies. Stability away from Γ wasn't calculated. Intensities are areas, averaged over directions and for a mole of the formula as it's written. A relative one has the largest as 100, and is null where symmetry forbids the line. Brackets give the direction of the field that is absorbed. Only the main shares of the kinetic energy are given.", "The values leave out spin–orbit coupling.", "The remaining notes are on the crystal's structure and ground state.", "The gap in r²SCAN+rVV10 is typically 20 to 30% too narrow, by our tests."], "caution": "Some of these results are doubtful; see the notes after them.", "structure": {"cell": {"a": 5.425, "c": 20.283}, "sites": [["Zr", "6c", 0, 0, 0.1677], ["Sn", "6c", 0, 0, 0.392], ["O", "18f", 0.0017, 0.3425, 0.5542]], "relaxed_in": "r²SCAN+rVV10", "starting_structure": "a calculated one from the Alexandria database"}, "values": {"infrared_active_lines": 8, "strongest_line_cm-1": 403, "its_intensity_km_per_mol": 2331, "total_intensity_km_per_mol": 6124, "highest_polar_longitudinal_frequency_cm-1": 677, "lines": [{"frequency_cm-1": 88, "symmetry": "Ag", "relative_intensity": null, "raman_active": true, "kinetic_energy": "Zr 97%"}, {"frequency_cm-1": 118, "symmetry": "Eg", "relative_intensity": null, "raman_active": true, "kinetic_energy": "Sn 96%"}, {"frequency_cm-1": 159, "symmetry": "Ag", "relative_intensity": null, "raman_active": true, "kinetic_energy": "Sn 98%"}, {"frequency_cm-1": 177, "symmetry": "Eu (⊥ c)", "relative_intensity": 4, "raman_active": false, "kinetic_energy": "Sn 53%, Zr 34%"}, {"frequency_cm-1": 177, "symmetry": "Au (∥ c)", "relative_intensity": 3, "raman_active": false, "kinetic_energy": "Sn 46%, O 36%, Zr 18%"}, {"frequency_cm-1": 198, "symmetry": "Eg", "relative_intensity": null, "raman_active": true, "kinetic_energy": "O 91%"}, {"frequency_cm-1": 252, "symmetry": "Eu (⊥ c)", "relative_intensity": 85, "raman_active": false, "kinetic_energy": "O 75%, Zr 25%"}, {"frequency_cm-1": 306, "symmetry": "Au (∥ c)", "relative_intensity": 0, "raman_active": false, "kinetic_energy": "O 64%, Zr 29%"}, {"frequency_cm-1": 318, "symmetry": "Eg", "relative_intensity": null, "raman_active": true, "kinetic_energy": "Zr 89%"}, {"frequency_cm-1": 339, "symmetry": "Ag", "relative_intensity": null, "raman_active": true, "kinetic_energy": "O 100%"}, {"frequency_cm-1": 403, "symmetry": "Ag", "relative_intensity": null, "raman_active": true, "kinetic_energy": "O 97%", "motion": "stretches Zr–O"}, {"frequency_cm-1": 403, "symmetry": "Eu (⊥ c)", "relative_intensity": 100, "raman_active": false, "kinetic_energy": "O 94%", "motion": "stretches Zr–O"}, {"frequency_cm-1": 451, "symmetry": "Eg", "relative_intensity": null, "raman_active": true, "kinetic_energy": "O 99%", "motion": "stretches Zr–O"}, {"frequency_cm-1": 459, "symmetry": "Eu (⊥ c)", "relative_intensity": 15, "raman_active": false, "kinetic_energy": "O 100%", "motion": "stretches Zr–O and Sn–O"}, {"frequency_cm-1": 494, "symmetry": "Eg", "relative_intensity": null, "raman_active": true, "kinetic_energy": "O 99%", "motion": "stretches Sn–O and Zr–O"}, {"frequency_cm-1": 513, "symmetry": "Au (∥ c)", "relative_intensity": 57, "raman_active": false, "kinetic_energy": "O 82%, Zr 17%", "motion": "stretches Zr–O and Sn–O"}, {"frequency_cm-1": 611, "symmetry": "Au (∥ c)", "relative_intensity": 0, "raman_active": false, "kinetic_energy": "O 100%", "motion": "stretches Zr–O"}, {"frequency_cm-1": 674, "symmetry": "Ag", "relative_intensity": null, "raman_active": true, "kinetic_energy": "O 98%", "motion": "stretches Sn–O and Zr–O"}]}, "ground_state": {"method": "r²SCAN+rVV10", "program": "dft", "energy_above_hull_meV_per_atom": 165, "magnetic_order": "none"}, "notes_on_the_results": {"notes": ["The second strongest line, at 252 cm⁻¹, is 85% as strong as the strongest, so a small error could make them change places.", "The Born charges, as means over directions and each element's atoms, are 5.38 for Zr, 2.80 for Sn and −2.73 for O. A line's dipole needn't follow from the mean Born charges, since their principal values run from 3.72 to 6.22 for Zr and from −4.15 to −1.10 for O."]}, "run_times": {"this_property": ["r²SCAN+rVV10 finite-difference Γ-point phonons with their ground state (10 atoms, 81 k-points): 66 s on 4 vCPUs (Intel Xeon 6975P-C).", "r²SCAN DFPT permittivity and Born charges with their ground state (10 atoms, 81 k-points, further k-points of its own for the field's response): 10 s on 4 vCPUs (AMD EPYC 9R05).", "Together these used 5.1 vCPU-minutes."]}}